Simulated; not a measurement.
{"formula": "Pd2HfAl", "space_group": "Fm-3m", "property": "sound speeds, the Debye temperature, and rough estimates of the thermal conductivity", "method": {"name": "Christoffel's equation for sound, starting from the crystal as relaxed in BLYP", "program": "dft", "in_general": "The elastic constants, from strained cells in the ground state's own method, give the speeds and the Debye temperature. Cahill's model gives the conductivity of a glass, and Slack's formula a rough one for the crystal, with no scattering calculated and the anharmonicity guessed from Poisson's ratio. In our test on 51 measured crystals, with r²SCAN's elastic constants, Slack's was typically off by a factor of 2.6, either way. The ground state's own program gives the stresses. Our own scripts fit the elastic constants to them, and apply the published formulas."}, "values": {"longitudinal_sound_speed_of_a_polycrystal_in_km/s": null, "shear_sound_speed_of_a_polycrystal_in_km/s": null, "Debye_mean_of_the_sound_speeds_in_km/s": null, "highest_sound_speed_in_any_direction_in_km/s": null, "lowest_sound_speed_in_any_direction_in_km/s": null, "acoustic_impedance_of_a_polycrystal_in_MRayl": null, "Debye_temperature_from_the_elastic_constants_in_K": null, "least_lattice_thermal_conductivity_at_300_K_by_Cahill's_model_in_W/(m_K)": null, "lattice_thermal_conductivity_at_300_K_by_Slack's_formula_in_W/(m_K)": null}, "structure": {"cell": {"a": 6.52}, "sites": [["Pd", "8c", 0.25, 0.25, 0.25], ["Hf", "4a", 0, 0, 0], ["Al", "4b", 0.5, 0.5, 0.5]], "relaxed_in": "BLYP", "starting_structure": "a calculated one from the Materials Project"}, "notes_on_the_results": {"notes": ["Sound, from the elastic constants by the DFT code's BLYP: not settled. Two cells with opposite strains lie on average 0.96 meV per atom lower than they would if their stress were linear in the strain, so the stresses give no reliable elastic constants. That happens where a strain of that size tips the atoms towards another arrangement."]}, "run_times": {"this_calculation": ["BLYP relaxation in a fixed cell for the elastic constants, 2 runs (4 atoms, 16×16×16 k-mesh): 19 s (5 steps) and 24 s (6 steps) on 16 vCPUs (AMD EPYC).", "BLYP relaxation in a fixed cell for the elastic constants (4 atoms, 16×16×16 k-mesh, 1 step): 7 s on 4 vCPUs (Intel Xeon).", "BLYP single point for the elastic constants (4 atoms, 16×16×16 k-mesh): 7 s on 4 vCPUs (Intel Xeon).", "Together these used 12 vCPU-minutes."]}}